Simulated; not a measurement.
{"formula": "MgOsF6", "space_group": "R-3", "property": "Mössbauer parameters", "of": {"nucleus": "189Os"}, "method": {"name": "r²SCAN", "program": "dft", "known_error": "These runs use the DFT code's usual PAW data, as the ground state did."}, "notes": ["The parameters are for atoms at rest. Velocities are for the γ ray of 36.2 keV. The coupling is eQVzz, for the ground level's tabulated quadrupole moment Q of +860 mb (Stone, IAEA, INDC(NDS)-0833, 2021).", "The hyperfine field rests on the calculated magnetic order, leaves out its orbital and dipolar parts, which can be as large, and isn't given as a value. It has hardly been tested at this nucleus, and may be several times off.", "The isomer shift is against a source of ¹⁸⁹Ir, from the density at the nucleus by a straight line that is fitted to the measured shifts of 5 sites. So few sites, none of them in an alloy, make the known error itself unsure, and three of them are complex ions, which we calculated in salts of our own choice. We haven't compared this nucleus's calculated couplings with measured ones.", "Spin–orbit coupling is left out, which can move the gradients at and beside Os. In our tests it moved some heavy elements' by next to nothing, and Bi's in Bi₂Se₃ by over half.", "The gradients are those of the magnetic state, whose order, uneven filling of the orbitals or slight distortion can give a site a gradient or an asymmetry that the structure's symmetry forbids.", "The gradient at Os depends on how its open d shell is filled, which spin–orbit coupling, left out here, can change. In our tests on four salts of Fe with nearly degenerate d orbitals, the splittings were mostly 1.6 to 3 times too large.", "The line was fitted to shifts from −3.64 to +1.64 mm/s, so one outside that range may be further off.", "The remaining notes are on the crystal's structure and ground state.", "The magnetic orders were compared without spin–orbit coupling, which is strong on Os, and can change which is lowest.", "r²SCAN can choose the wrong magnetic order, or give one to a crystal that really has none."], "caution": "The crystal's structure or ground state is in some doubt; see the notes after the results.", "structure": {"cell": {"a": 5.058, "c": 13.794}, "sites": [["Mg", "3a", 0, 0, 0], ["Os", "3b", 0, 0, 0.5], ["F", "18f", 0.0051, 0.3766, 0.2499]], "relaxed_in": "r²SCAN", "starting_structure": "a calculated one, made by putting other elements into a structure from the Materials Project or the Crystallography Open Database and relaxing it with the learned potential PET-OMat"}, "values": {"sites": {"Os": {"isomer_shift_mm_per_s": 1.67, "quadrupole_coupling_mm_per_s": 32.32, "Vzz_1e21_V_per_m2": 45.4, "asymmetry": 0.14, "Vzz_axis": "at 43° to its shortest bond (to F)", "contact_hyperfine_field_T": null}}}, "ground_state": {"method": "r²SCAN", "program": "dft", "energy_above_hull_meV_per_atom": 0, "magnetic_order": "ferromagnetic", "kind_of_order_is_decided_in_this_method": false}, "notes_on_the_results": {"notes": ["At Os the calculation gives a contact hyperfine field of −101.0 T, counted as positive along the crystal's net spin moment.", "By Löwdin's projections in the DFT code, Os's d orbitals hold 5.65 electrons, and dxy + dx²−y² − (dxz + dyz)/2 − dz² is +0.74, with z along the axis of Vzz. These counts move charge from anions to cations, so they compare only between sites with like neighbours, and to about 0.03 electron. A positive imbalance makes Vzz more positive, but uneven p orbitals, which aren't counted, often outweigh it.", "The remaining notes are on the crystal's structure and ground state.", "The magnetic order is undecided, since the lowest states are too close to rank with confidence.", "A distortion to a lower symmetry strains the crystal by up to 1.2% and shifts atoms by up to 0.03 Å, which is averaged out in the structure that is given.", "Without a U, the gap in r²SCAN of a compound with moments on an open d shell can be several times too narrow.", "By the formula's charges, its Os has four 5d electrons, and in an octahedron spin–orbit coupling usually leaves such an ion with no moment (J = 0). So the real crystal may well have no moments on Os, and no order of them. In our tests K₂OsBr₆ and Ba₂YIrO₆ kept their moments even with the coupling, though both are really non-magnetic (Warzanowski et al., doi:10.1103/PhysRevB.108.125120, 2023; and Hammerath et al., arXiv:1707.06027, 2017)."]}, "run_times": {"this_property": ["r²SCAN single point with electric field gradients (8 atoms, 448 k-points, spin-polarised): 78 s on 4 vCPUs (Intel Xeon).", "r²SCAN single point (8 atoms, 448 k-points, spin-polarised): 39 s on 16 vCPUs (Intel Xeon).", "Together these used 16 vCPU-minutes."]}}